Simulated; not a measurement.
{"formula": "AgAuTe4", "space_group": "P2/c", "property": "relaxed structure and ground state", "method": {"name": "rVV10", "program": "VASP 6.6.1", "in_general": "The crystal is relaxed with density functional theory in VASP, a plane-wave PAW code, using rVV10, a nonlocal van der Waals functional, with spin. DFT starts from a learned potential's guess (PET-MAD or PET-OMat) where that lies near the starting structure, and from the starting structure too where the guess goes far. A few collinear magnetic orders are tried wherever a moment survives, and the relaxation keeps the starting symmetry unless such an order lowers it. All this is at 0 K, for perfectly ordered crystals, without zero-point energy, spin–orbit coupling or a Hubbard U. VASP gives the energies, forces and stresses, and our own optimiser moves the atoms and the cell, with the stress corrected for the finite cutoff."}, "values": {"volume_Å3_per_atom": 29.91, "density_g_per_cm3": 7.54, "formation_energy_eV_per_atom": -0.048, "band_gap_eV": 0.0, "magnetic_order": "none"}, "structure": {"cell": {"a": 9.142, "b": 4.552, "c": 10.432, "beta": 124.23}, "sites": [["Ag", "2e", 0, 0.0144, 0.25], ["Au", "2b", 0.5, 0.5, 0], ["Te", "4g", 0.2019, 0.47, 0.2036], ["Te", "4g", 0.3073, 0.0905, 0.0461]], "relaxed_in": "rVV10", "starting_structure": "a measured one from the Crystallography Open Database", "before_relaxation": {"space_group": "P2/c", "cell": {"a": 8.864, "b": 4.478, "c": 10.178, "beta": 124.44}, "sites": [["Ag", "2e", 0, 0.0182, 0.25], ["Au", "2b", 0.5, 0.5, 0], ["Te", "4g", 0.2014, 0.4722, 0.2011], ["Te", "4g", 0.3089, 0.0955, 0.0455]]}}, "measured": ["Measured at an unlisted temperature: a = 8.864 Å, b = 4.478 Å, c = 10.178 Å and β = 124.44° (TMPM. Tschermaks Mineralogische und Petrographische Mitteilungen 33, 203, 1984; COD 1509207). The relaxed volume is 7.7% larger. In the measured cell, the relaxed fractional coordinates put every atom within 0.03 Å of its measured place."], "notes_on_the_results": {"notes": ["Relaxed AgAuTe₄: space group P2/c, 12 atoms in the primitive cell, 29.91 Å³ per atom, 7.54 g/cm³", "Neighbours: Ag has 6 Te (2 at 2.81, 2 at 2.99 and 2 at 3.29 Å) [AgTe₆ octahedron, uneven bonds, angles 75 to 105°]. Au has 6 Te (2 at 2.74, 2 at 2.79 and 2 at 3.39 Å) [AuTe₄ square, angles 85 to 95°]. Te1 has 1 Au at 2.74 Å, 1 Te at 2.90 Å and 2 Ag at 2.99 and 3.29 Å. Te2 has 2 Au at 2.79 and 3.39 Å, 1 Ag at 2.81 Å and 1 Te at 2.90 Å.", "Formation energy: −0.048 eV per atom, from fcc Ag (space group Fm-3m), fcc Au (space group Fm-3m) and trigonal Te (space group P3_121).", "Magnetism: no moments. No lower state came from starting with parallel spins.", "Band gap (rVV10): none, as the valence and conduction bands overlap, by at least 0.40 eV. The density of states at the Fermi level, averaged over about 0.1 eV, is 0.13 per eV per atom."]}, "run_times": {"this_calculation": ["VASP, rVV10 single point, 4 runs (12 atoms): from 65 s (16 k-points, spin-polarised, light settings) to 3.0 min (144 k-points) on 16 vCPUs, summing to 7.7 min.", "The learned potential PET-OMat, finite-difference Hessian to precondition DFT's relaxation (12 atoms): 11 s on 4 vCPUs (AMD EPYC).", "VASP, rVV10 relaxation (12 atoms, 60 k-points, 5 steps): 8.8 min on 16 vCPUs (AMD EPYC).", "VASP, rVV10 single point with band energies (12 atoms, 140 k-points, bands at 504 k-points): 15 min on 16 vCPUs (Intel Xeon).", "Together these used 8.4 vCPU-hours."]}}